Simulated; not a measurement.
{"formula": "Cu(O2)(SeO3)", "space_group": "P2_1/c", "property": "magnetic ground state among collinear orders", "method": {"name": "r²SCAN", "program": "dft", "known_error": "On insulators without a U in our tests, it told rightly whether a magnet has a net moment or is an antiferromagnet in 124 of 135, missed measured ordered moments by 0.4 μB on average, and gave an order to 9 of 22 that really have none. Its competing phases and elements may have used any of our builds. Put on one zero, their energies agreed within 0.13 meV per atom in nine of ten, but about one magnetic run in fifty ended in another state."}, "notes": ["The moments are spins alone, and a site's is that within a sphere whose radius is about 0.4 of its atom's shortest bond.", "A label such as O1 counts that element's sites, in the structure's order."], "caution": "Some of these results are doubtful; see the notes after them.", "values": {"magnetic_order": "antiferromagnetic", "kind_of_order_is_decided_in_this_method": true, "net_moment_μB_per_formula_unit": 0.0, "site_moments_μB": {"Cu": [0.66, -0.66], "O1": [0.05, -0.05], "O3": [0.55, -0.55], "O4": [0.54, -0.54], "O5": [0.05, -0.05]}, "list_of_orders": [{"order": "the ground state's order (spins opposed in all of the Cu–Cu pairs at 3.09 Å, none at 4.40 Å and none at 5.18 Å)", "energy_meV_per_magnetic_atom": -66}, {"order": "spins opposed in all of the Cu–Cu pairs at 3.09 Å, all at 4.40 Å and all at 5.18 Å", "energy_meV_per_magnetic_atom": -62}, {"order": "spins opposed in all of the Cu–Cu pairs at 3.09 Å, none at 4.40 Å and all at 5.18 Å", "energy_meV_per_magnetic_atom": -61}, {"order": "spins opposed in all of the Cu–Cu pairs at 3.09 Å, all at 4.40 Å and none at 5.18 Å", "energy_meV_per_magnetic_atom": -53}, {"order": "parallel spins", "energy_meV_per_magnetic_atom": 0}]}, "structure": {"cell": {"a": 5.324, "b": 10.476, "c": 6.878, "beta": 108.53}, "sites": [["Cu", "4e", 0.0504, 0.1192, -0.1142], ["Se", "4e", 0.3661, 0.6562, 0.378], ["O", "4e", 0.1488, 0.7224, 0.8533], ["O", "4e", 0.2216, 0.5464, 0.5108], ["O", "4e", 0.2816, 0.0486, 0.563], ["O", "4e", 0.1626, 0.0555, 0.3825], ["O", "4e", 0.379, 0.2048, -0.0835]], "relaxed_in": "r²SCAN", "starting_structure": "a calculated one from the Alexandria database"}, "ground_state": {"method": "r²SCAN", "program": "dft", "energy_above_hull_meV_per_atom": 81}, "notes_on_the_results": {"notes": ["By their coarse meshes of k-points, the list's energies can be several meV off.", "The crystal's relaxation moved far from the starting structure.", "Spins are opposed in all of the Cu–Cu pairs at 3.09 Å and in none at 4.40 Å. The spins form (120) layers 1.7 to 1.9 Å apart, two up and two down.", "This is the lowest state found from 26 collinear starts. The list's distances and energies, per Cu, are from rougher runs with fewer k-points, on one structure close to the final one. With the two compared states relaxed and with the full k-points, this state lies 53 meV per Cu below the state whose large Cu spins are parallel. The list leaves out further states, from +7.9 up.", "Without a U, the gap in r²SCAN of a compound with moments on an open d shell can be several times too narrow."]}}